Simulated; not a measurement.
{"series": "Binding of Br⁻, to give M(III) with 2 × bromide, at a net charge of +1", "what_changes": "the element M", "about": "These values are gathered from the members' own records, and the series may have further members that aren't given here. A pair of members is compared in the methods that have both. The methods disagree on it if two put it in opposite orders, each by more than any stated margin, and it's otherwise too close to tell if one is within that margin. Signs are counted likewise. A percentage is null where the mean size is within the margin. Agreement between methods doesn't show that they're right.", "quantities": [{"quantity": "log₁₀ K of binding, with 12 outer waters", "methods_and_checks": ["Single points in def2-TZVPD and SMD water, with any CCSD(T) in a local approximation (DLPNO) and near its basis limit, on B3LYP-D4's structures and vibrations of the lowest forms that a learned potential proposed, at 25 °C. Any CCSD(T) has ωB97M-V's outer waters. All methods share their arrangements, which scatter by about 6 kJ/mol a solute, so small differences between members may be chance. Against 553 binding constants that were measured, or follow from measured constants, ωB97M-V's values with 12 outer waters were 2.5 powers of ten off on average (50% of their mean size), with a mean error of +1.8. The other methods' average misses were: PBE0-D3(BJ) 3.3, r²SCAN-D4 2.9, CCSD(T) 2.5 (on 131). Between like-charged cases that differ only in the ion or the ligand, the 2741 changes were off by 67% of their measured mean size, and 92% of the 1754 of a power of ten or more had the right sign. Within one oxidation state, the 2708 changes were off by 67% of their measured mean size, and 92% of the 1736 of a power of ten or more had the right sign. The check of ωB97M-V, whose marks were 2 powers of ten, 50% and 85%, was missed."], "members": [{"member": "Fe", "note": "[FeBr(H₂O)₅]²⁺ + Br⁻ ⇌ [FeBr₂(H₂O)₄]⁺ + H₂O.", "ωB97M-V": -1.7, "PBE0-D3(BJ)": -1.1, "r²SCAN-D4": -1.6}, {"member": "Ga", "note": "[GaBr(H₂O)₅]²⁺ + Br⁻ ⇌ [GaBr₂(H₂O)₄]⁺ + H₂O.", "ωB97M-V": -4.8, "PBE0-D3(BJ)": -3.8, "r²SCAN-D4": -5.1, "CCSD(T)": -3.5}, {"member": "Ru", "note": "[RuBr(H₂O)₅]²⁺ + Br⁻ ⇌ [RuBr₂(H₂O)₄]⁺ + H₂O.", "ωB97M-V": 0.3, "PBE0-D3(BJ)": 1.1, "r²SCAN-D4": 0.6}, {"member": "In", "note": "[InBr(H₂O)₅]²⁺ + Br⁻ ⇌ [InBr₂(H₂O)₄]⁺ + H₂O.", "ωB97M-V": 1.4, "PBE0-D3(BJ)": 2.5, "r²SCAN-D4": 1.4, "CCSD(T)": 2.6}, {"member": "Au", "note": "[AuBr(H₂O)₃]²⁺ + Br⁻ ⇌ [AuBr₂(H₂O)₂]⁺ + H₂O.", "ωB97M-V": 7.8, "PBE0-D3(BJ)": 7.6, "r²SCAN-D4": 6.6, "CCSD(T)": 10.2}], "agreement": {"margin": 0.5, "all methods": {"on_each_member's_sign": {"agree": 4, "disagree": 0, "too_close_to_tell": 1}, "on_each_pair's_order": {"agree": 10, "disagree": 0}}, "PBE0-D3(BJ) against ωB97M-V": {"on_each_member's_sign": {"agree": 4, "disagree": 0, "too_close_to_tell": 1}, "on_each_pair's_order": {"agree": 10, "disagree": 0}, "mean_difference": 0.66, "mean_absolute_difference_as_percent_of_the_mean_size": 23.1, "mean_absolute_difference_in_changes_between_members_as_percent_of_their_mean_size": 10.6}, "r²SCAN-D4 against ωB97M-V": {"on_each_member's_sign": {"agree": 4, "disagree": 0, "too_close_to_tell": 1}, "on_each_pair's_order": {"agree": 10, "disagree": 0}, "mean_difference": -0.22, "mean_absolute_difference_as_percent_of_the_mean_size": 11.9, "mean_absolute_difference_in_changes_between_members_as_percent_of_their_mean_size": 12.0}, "CCSD(T) against ωB97M-V": {"on_each_member's_sign": {"agree": 3, "disagree": 0}, "on_each_pair's_order": {"agree": 3, "disagree": 0}, "mean_difference": 1.63, "mean_absolute_difference_as_percent_of_the_mean_size": 35.0, "mean_absolute_difference_in_changes_between_members_as_percent_of_their_mean_size": 9.5}}}, {"quantity": "log₁₀ K of binding, with no outer waters", "methods_and_checks": ["Single points in def2-TZVPD and SMD water, with any CCSD(T) in a local approximation (DLPNO) and near its basis limit, on B3LYP-D4's structures and vibrations of the lowest forms that a learned potential proposed, at 25 °C. Each species' form was chosen by ωB97M-V, allowing for outer waters, and so needn't be its lowest without them, or in another method. Against 553 binding constants that were measured, or follow from measured constants, ωB97M-V's values with no outer waters were 9.3 powers of ten off on average (185% of their mean size), with a mean error of +9.3. The other methods' average misses were: PBE0-D3(BJ) 10.0, r²SCAN-D4 10.1, LC-ωPBE-D3(BJ) 10.4, CCSD(T) 9.1 (on 188). Between like-charged cases that differ only in the ion or the ligand, the 2741 changes were off by 121% of their measured mean size, and 93% of the 1754 of a power of ten or more had the right sign. Within one oxidation state, the 2708 changes were off by 120% of their measured mean size, and 93% of the 1736 of a power of ten or more had the right sign. The check of ωB97M-V, whose marks were 2 powers of ten, 50% and 85%, was missed."], "members": [{"member": "Fe", "note": "[FeBr(H₂O)₅]²⁺ + Br⁻ ⇌ [FeBr₂(H₂O)₄]⁺ + H₂O.", "ωB97M-V": 9.1, "PBE0-D3(BJ)": 10.4, "r²SCAN-D4": 10.8, "LC-ωPBE-D3(BJ)": 10.2}, {"member": "Ga", "note": "[GaBr(H₂O)₅]²⁺ + Br⁻ ⇌ [GaBr₂(H₂O)₄]⁺ + H₂O.", "ωB97M-V": 7.0, "PBE0-D3(BJ)": 8.0, "r²SCAN-D4": 7.2, "LC-ωPBE-D3(BJ)": 7.6, "CCSD(T)": 8.3}, {"member": "Ru", "note": "[RuBr(H₂O)₅]²⁺ + Br⁻ ⇌ [RuBr₂(H₂O)₄]⁺ + H₂O.", "ωB97M-V": 10.6, "PBE0-D3(BJ)": 12.1, "r²SCAN-D4": 12.1, "LC-ωPBE-D3(BJ)": 10.9}, {"member": "In", "note": "[InBr(H₂O)₅]²⁺ + Br⁻ ⇌ [InBr₂(H₂O)₄]⁺ + H₂O.", "ωB97M-V": 10.4, "PBE0-D3(BJ)": 11.3, "r²SCAN-D4": 10.9, "LC-ωPBE-D3(BJ)": 10.8, "CCSD(T)": 11.5}, {"member": "Au", "note": "[AuBr(H₂O)₃]²⁺ + Br⁻ ⇌ [AuBr₂(H₂O)₂]⁺ + H₂O.", "ωB97M-V": 26.3, "PBE0-D3(BJ)": 27.5, "r²SCAN-D4": 26.6, "LC-ωPBE-D3(BJ)": 26.2, "CCSD(T)": 28.6}], "agreement": {"margin": 0.5, "all methods": {"on_each_member's_sign": {"agree": 5, "disagree": 0}, "on_each_pair's_order": {"agree": 8, "disagree": 0, "too_close_to_tell": 2}}, "PBE0-D3(BJ) against ωB97M-V": {"on_each_member's_sign": {"agree": 5, "disagree": 0}, "on_each_pair's_order": {"agree": 9, "disagree": 0, "too_close_to_tell": 1}, "mean_difference": 1.18, "mean_absolute_difference_as_percent_of_the_mean_size": 9.3, "mean_absolute_difference_in_changes_between_members_as_percent_of_their_mean_size": 3.7}, "r²SCAN-D4 against ωB97M-V": {"on_each_member's_sign": {"agree": 5, "disagree": 0}, "on_each_pair's_order": {"agree": 8, "disagree": 0, "too_close_to_tell": 2}, "mean_difference": 0.84, "mean_absolute_difference_as_percent_of_the_mean_size": 6.6, "mean_absolute_difference_in_changes_between_members_as_percent_of_their_mean_size": 10.5}, "LC-ωPBE-D3(BJ) against ωB97M-V": {"on_each_member's_sign": {"agree": 5, "disagree": 0}, "on_each_pair's_order": {"agree": 9, "disagree": 0, "too_close_to_tell": 1}, "mean_difference": 0.46, "mean_absolute_difference_as_percent_of_the_mean_size": 3.9, "mean_absolute_difference_in_changes_between_members_as_percent_of_their_mean_size": 6.7}, "CCSD(T) against ωB97M-V": {"on_each_member's_sign": {"agree": 3, "disagree": 0}, "on_each_pair's_order": {"agree": 3, "disagree": 0}, "mean_difference": 1.57, "mean_absolute_difference_as_percent_of_the_mean_size": 10.8, "mean_absolute_difference_in_changes_between_members_as_percent_of_their_mean_size": 6.2}}}, {"quantity": "the product's shortest bond from the centre to that ligand, in Å", "methods_and_checks": ["B3LYP-D4 in C-PCM water, with no outer waters. Each species' form was chosen by ωB97M-V, allowing for outer waters, and so needn't be its lowest without them, or in another method."], "members": [{"member": "Fe", "note": "In [FeBr₂(H₂O)₄]⁺.", "B3LYP-D4": 2.42}, {"member": "Ga", "note": "In [GaBr₂(H₂O)₄]⁺.", "B3LYP-D4": 2.43}, {"member": "Ru", "note": "In [RuBr₂(H₂O)₄]⁺.", "B3LYP-D4": 2.461}, {"member": "In", "note": "In [InBr₂(H₂O)₄]⁺.", "B3LYP-D4": 2.577}, {"member": "Au", "note": "In [AuBr₂(H₂O)₂]⁺.", "B3LYP-D4": 2.409}]}]}